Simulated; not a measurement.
{"formula": "EuHgSn", "space_group": "P6_3mc", "property": "optical response and colour of a metal", "method": {"name": "r²SCAN", "program": "dft", "known_error": "In our tests on 21 metals, its reflectance near 633 nm missed the measured one by 4 percentage points in the median, but by 19 to 28 in copper, TiN and AuAl₂, and in an earlier test by 38 in VN."}, "notes": ["The spectrum is that of independent particles, without local fields or spin–orbit coupling. The free electrons' damping isn't calculated, but taken as 0.1 eV. The transitions between bands are smeared by 0.1 eV, and their lifetimes, which would smooth peaks and dips, are left out.", "A reflectance is a flat surface's at normal incidence, and the colour is that of its mirror reflection in daylight. They and ε are means over polarisations. The film is free-standing and has that mean ε, and the sunlight is AM1.5G. The sphere is far smaller than the wavelength, and a value for a range is a mean over photon energy.", "These are the figures of the magnetic order that is given, and can change much with that order. The plasma energy and colour can be far off if the moments are false. r²SCAN misplaces the f levels of Eu, so the transitions from or to them are unreliable.", "The lowest plasmon is taken as the first energy at which ε₁ rises through zero with an ε₂ under 2, or under 5 if that zero is sharp. The strongest peak of energy loss can lie far higher. Over 8 eV ε₁ often grazes zero, so the plasmon can be many eV wide, and another zero could have counted. Its energy hasn't been tested against measurement.", "The remaining notes are on the crystal's structure and ground state.", "r²SCAN puts Eu's filled 4f levels too high, which narrows the gap of a compound of divalent Eu or closes it, and its volume can be 5% too small.", "r²SCAN can choose the wrong magnetic order in a metal."], "caution": "The crystal's structure or ground state is in some doubt; see the notes after the results.", "structure": {"cell": {"a": 4.919, "c": 7.916}, "sites": [["Eu", "2a", 0, 0, 0], ["Hg", "2b", "1/3", "2/3", 0.1946], ["Sn", "2b", "1/3", "2/3", 0.7841]], "relaxed_in": "r²SCAN", "starting_structure": "a calculated one from the Materials Project"}, "values": {"unscreened_plasma_energy_of_free_electrons_eV": 1.61, "least_unscreened_plasma_energy_over_polarisations_eV": 1.15, "polarisation_of_plasmon_and_onset": "across c", "lowest_plasmon_eV": 11.29, "interband_onset_eV": null, "reflectance_percent": {"450 nm": 62, "550 nm": 65, "633 nm": 60, "650 nm": 58}, "permittivity_at_633_nm": {"ε1": 19, "ε2": 39}, "interband_ε2": {"0.5 eV": 19, "0.75 eV": 19, "1 eV": 27, "1.25 eV": 20, "1.5 eV": 20, "2 eV": 41, "3 eV": 12, "5 eV": 5.5}, "colour_CIELAB": {"L*": 84, "a*": -4, "b*": 2, "C*": 4}, "sunlight_absorbed_by_an_opaque_piece_percent": 44, "daylight_through_a_10_nm_film_percent": 12, "width_of_hyperbolic_range_eV": 0.0, "absorption_of_a_small_sphere_in_water_um2_per_um3": {"400 to 700 nm": 12, "700 to 1350 nm": 3.2}, "mean_interband_ε2_from_800_to_2500_nm": 21}, "ground_state": {"method": "r²SCAN", "program": "dft", "energy_above_hull_meV_per_atom": 0, "magnetic_order": "ferromagnetic", "kind_of_order_is_decided_in_this_method": false}, "notes_on_the_results": {"notes": ["The free electrons' plasma energy is 1.61 eV (1.8 across c and 1.2 along c). The plasmon is given for light polarised across c, where the crystal conducts best. That polarisation's ε₁ first rises through zero at 0.29 eV, but with an ε₂ of 28 that is too damped to count as a plasmon. The lowest zero that is sharp, or has little loss, is the plasmon at 11.29 eV.", "Up to 8 eV, the mean ε₂ of the transitions between bands has local peaks of 27 at 1.0 eV and 42 at 2.1 eV. For light polarised across c, the ε₂ of the transitions between bands is already over 1 at 0.3 eV, the lowest energy that is looked at, so no onset is given. A clear window, in which it stays under 1 just above the plasmon, is looked for only where the plasmon lies under 5 eV.", "The absorption of a small sphere of it in water has no strong, clear peak between 0.5 and 5 eV, but rises to 89 μm² per μm³ by 5 eV. The sphere's plasmon needs ε₁ near −3.5 and a small ε₂.", "The remaining notes are on the crystal's structure and ground state.", "Learned potentials relaxed some other structures of this formula and put them higher, and DFT didn't calculate them, so one may still be lower.", "The magnetic order is undecided, since the lowest states are too close to rank with confidence.", "Spin–orbit coupling takes the ground state's density of states at the Fermi level from 0.14 to 0.18 per eV per atom."]}, "run_times": {"this_property": ["r²SCAN single point with independent-particle optics (6 atoms, 800 k-points, 70 empty bands, spin-polarised): 99 min on 4 vCPUs (AMD EPYC)."]}}